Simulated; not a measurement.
{"formula": "LiMoP2O7", "space_group": "P2_1", "property": "band gap", "method": {"name": "HSE06, without phonons or spin–orbit coupling", "program": "dft", "known_error": "In our one test on a magnet of a 4d or 5d metal HSE06's gap was about 2 eV wider than the measured one, and in 44 magnetic insulators of 3d metals it missed by 0.7 eV on average."}, "notes": ["The least direct gap is taken within one spin.", "HSE06's band edges were sought on its k-mesh, at points where the ground state's bands lie at or near their edges, and where its own levels pointed to a narrower gap. So a place that symmetry doesn't fix is usually taken from those bands, and is only rough.", "Excitations within a partly filled d shell can absorb light far below this gap.", "An atomic sphere holds only a third to three quarters of a 4d or 5d ion's spin.", "Coordinates of k are in the reciprocal axes of the conventional cell.", "The remaining notes are on the crystal's structure and ground state.", "The gap in r²SCAN+U may be too narrow, but a U on Mo or W can also open a gap in a crystal that is really a metal.", "r²SCAN+U can choose the wrong magnetic order, or give one to a crystal that really has none."], "caution": "Some of these results are doubtful; see the notes after them.", "values": {"band_gap_eV": 3.86, "gap_type": "between opposite spins", "valence_top_at": "zone-boundary point k = (0.5, 0.5, 0)", "conduction_bottom_at": "zone-boundary point k = (0.5, 0, 0)", "least_direct_gap_eV": 4.4, "least_direct_gap_at": "near k = (0.32, 0.01, 0.22)", "sizes_of_the_largest_moments_within_atomic_spheres_μB": {"Mo": 1.76}}, "structure": {"cell": {"a": 4.908, "b": 8.441, "c": 7.082, "beta": 109.04}, "sites": [["Li", "2a", 0.1858, 0, 0.1679], ["Mo", "2a", 0.2105, 0.6446, 0.225], ["P", "2a", 0.2074, 0.9315, 0.5795], ["P", "2a", 0.406, 0.3229, 0.034], ["O", "2a", 0.0582, 0.4617, 0.3636], ["O", "2a", 0.1388, 0.8487, 0.379], ["O", "2a", 0.2099, 0.1784, 0.9943], ["O", "2a", 0.237, 0.4773, 0.0093], ["O", "2a", 0.3808, 0.0811, 0.5831], ["O", "2a", 0.391, 0.826, 0.0883], ["O", "2a", 0.4054, 0.8046, 0.7361]], "relaxed_in": "r²SCAN+U (U = 2.7 eV on Mo)", "starting_structure": "a measured one from the Crystallography Open Database"}, "ground_state": {"method": "r²SCAN+U", "program": "dft", "energy_above_hull_meV_per_atom": 0, "band_gap_eV": 4.26, "magnetic_order": "ferromagnetic", "kind_of_order_is_decided_in_this_method": false}, "notes_on_the_results": {"notes": ["The valence top is in the majority spin, and the conduction bottom in the other.", "HSE06 can hold up moments and open a false gap in a compound of a 4d or 5d metal that is really a metal, as many ruthenates and molybdates are.", "The remaining notes are on the crystal's structure and ground state.", "The magnetic order is undecided, since the lowest states are too close to rank with confidence.", "The gap depends on the order: in r²SCAN+U and on the same k-points, another state, with opposed spins and no net moment, has a gap that is 0.19 eV wider."]}, "run_times": {"this_property": ["HSE06 single point with band energies (22 atoms, 24 k-points, bands at 7 k-points, spin-polarised): 91 s on 16 vCPUs (AMD EPYC).", "PBEsol+U single point (22 atoms, 12 k-points, spin-polarised): 14 s on 4 vCPUs (AMD EPYC).", "HSE06 single point (22 atoms, 24 k-points, spin-polarised): 1.9 min on 16 vCPUs (AMD EPYC).", "Together these used 55 vCPU-minutes."]}}